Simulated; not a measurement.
{"formula": "Na2CeYF8", "space_group": "I-4m2", "property": "Bader charges", "method": {"name": "r²SCAN+U (U = 1 eV on Ce), with Bader's analysis of the density", "program": "our DFT code", "known_error": "In our tests on over 100 crystals, our DFT code's and VASP's mean charges of an element differed by 0.01 e in the median, and by about 0.3 e at most, in perchlorates, where our DFT code's match a calculation with all the electrons."}, "notes": ["A Bader charge is not an oxidation state: in a salt it's usually smaller, and in an alloy it also counts how the atoms share the space.", "Our own script averages the atoms' charges, and gives any maximum of the density on a bond between two like atoms of a non-metal or metalloid to those atoms.", "The remaining notes are on the crystal's structure and ground state.", "In our tests on UO₂, CeO₂ and CeF₃, the gap in r²SCAN+U was about 1 to 3 eV too narrow (against the measured gaps in Chen and Kaltsoyannis, J. Phys. Chem. C 126, 11426, 2022; Lukens et al., Chemical Science, 2023; and Itoh et al., Journal of Luminescence, 2009).", "r²SCAN+U can choose the wrong magnetic order, or give one to a crystal that really has none."], "caution": "The crystal's structure or ground state is in some doubt; see the notes after the results.", "structure": {"cell": {"a": 5.507, "c": 10.979}, "sites": [["Na", "2a", 0, 0, 0], ["Na", "2c", 0, 0.5, 0.25], ["Ce", "2b", 0, 0, 0.5], ["Y", "2d", 0, 0.5, 0.75], ["F", "16j", 0.2363, 0.2588, 0.6287]], "relaxed_in": "r²SCAN+U (U = 1 eV on Ce)", "starting_structure": "a calculated one from the Alexandria database"}, "values": {"mean_charges_e": {"Na": 0.91, "Ce": 2.35, "Y": 2.41, "F": -0.82}, "mean_basin_volumes_Å3": {"Na": 8.2, "Ce": 17.0, "Y": 12.0, "F": 15.1}}, "ground_state": {"method": "r²SCAN+U", "program": "our DFT code", "energy_above_hull_meV_per_atom": 27, "magnetic_order": "ferromagnetic", "kind_of_order_is_decided_in_this_method": false}, "notes_on_the_results": {"notes": ["The remaining notes are on the crystal's structure and ground state.", "The magnetic order is undecided, since the lowest states are too close to rank with confidence."]}, "run_times": {"this_property": ["Our DFT code, r²SCAN+U single point with Bader charges (12 atoms, 256 k-points, spin-polarised): 64 s on 4 vCPUs (Intel Xeon)."]}}